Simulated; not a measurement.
{"step": "CoH(PF3)4* → Co(PF3)4* + H*", "face": "CoSi(100)", "about": "Part of a network of reactions for the thermal atomic layer deposition of CoSi on itself. The slab was cut from the crystal at rev-vdW-DF2's lattice (a = 4.419 Å), and is 7.5 Å thick, with its lowest 50% of atoms held and Co and Si outermost. In rev-vdW-DF2 it had the lowest surface energy, by only 1 to 3%, of 29 endings of 6 low-index faces that aren't polar, each in its smallest cell, at chemical potentials midway between those of the film's equilibria with its two neighbouring solids. In rev-vdW-DF2's tests of this slab with Cl, CO and an adatom, a finer k-mesh than the energies' moved an energy of adsorption by up to 0.008 eV (0.5%), a wider cell (where the site was the same) by 0.005 eV (0.3%), and more held layers by 0.01 eV (0.7%), where the percentages are of those energies' mean size. The clean slab has no moment in rev-vdW-DF2, but r²SCAN+rVV10 has a magnetic state that is 20 meV an atom lower, which isn't used.", "method": "Plane-wave PAW DFT in our DFT code. rev-vdW-DF2 made the structures and vibrations, from starts that learned potentials proposed, and r²SCAN+rVV10, optB88-vdW and RPBE are single points on those structures. optB88-vdW is close kin to rev-vdW-DF2, so their agreement shows little, and RPBE has no dispersion, so it binds large fragments too weakly. A star marks what is adsorbed. Each fragment is alone in its cell on a clean face, where a film that grows is crowded and rough. Energies are electronic, with no zero-point energy unless they say so. The slab is Co64Si64, with its lowest 64 atoms held, in a cell of 1.56 nm² by 27.5 Å, with a dipole correction. Its k-mesh is 2×2 shifted for structures and 2×2 shifted for energies, which are extrapolated from a Gaussian smearing of 0.2 eV. Each energy had a search for lower electronic states. rev-vdW-DF2's also tested for a magnet, and the other methods have spin only where it found one. Wavenumbers are with the slab held still, so by the reduced mass the stretch of a bond to one of its atoms is too low, by up to about half where that atom is much the lighter. Reactants and products are each at their lowest found, and apart, from runs that aren't among those timed here. For a metal complex that any cycle doses, a whole silane, H2, O2, O3 and N2O, that is only among the forms in which it lands from the gas. Free molecules and solids were relaxed in rev-vdW-DF2 too, in cells and meshes of their own, and each method has one cutoff for them and the slab. Atoms count as bonded within 1.22 times the sum of their covalent radii plus 0.1 Å, and hollows of different stacking aren't told apart.", "search": "The learned potential PET-MAD began 18 scans and 40 guesses with the bonds half made, and refined the lowest, which it also tried at 24 other places. Another learned potential climbed from 32 copies of the lowest tops. DFT tried 4 of the lowest paths, and a lower one may exist. Moves between sites and conformers are taken to be faster than the step. One calculator jumped between all these structures, which is the likely cause of any warning on its trajectory's energy.", "known_errors": ["Against 15 barriers of small molecules on Ru, Rh, Ir and NiAl, derived from measurements (three are those of functionals that match molecular beams, one of them RPBE), the mean absolute error was 0.41 eV (46% of the mean size) in rev-vdW-DF2, 0.50 (55%) in r²SCAN+rVV10, 0.35 (39%) in optB88-vdW and 0.16 (18%) in RPBE. On average rev-vdW-DF2 put the 7 from the gas 0.56 eV (77%) too low, the 5 splittings on the surface 0.29 eV (31%) too low and the 3 recombinations 0.28 eV (22%) too high. In rev-vdW-DF2, 29 differences between them of over 0.2 eV (0.87 on average) were 58% off, and 86% had the right sign. So rev-vdW-DF2 missed our pass mark (0.2 eV and 25%, with differences under 50% off and 85% right in sign). RPBE met it. Trends between faces are barely tested. No measured case had a halogen, a precursor or a large ligand, or was on Mo or a silicide.", "In all 26 whole reactions that were checked against tabulated enthalpies (of metal halides, carbonyls and RuO₄), all four methods put the way from the gaseous precursor to the film too far uphill, by a mean 1.6 to 1.9 eV a molecule (47% to 57% of the mean size). Their spread doesn't show this error, and how it's shared among the steps is unknown.", "A random 162 steps were searched again on PET-MAD alone, about three times as hard and from another seed. In rev-vdW-DF2 its top was over 0.1 eV lower (about 14% of a typical barrier) in 24, and that much higher in 11. Only 10 of the lower ones were converged saddles that lead to the products, and those were at most 0.5 eV lower.", "As a test of the program alone, VASP made r²SCAN+rVV10 single points on the same structures for 1099 steps of smaller fragments without spin. Its barriers differed from our DFT code's by a mean 0.004 eV (0.6% of their mean size), and by at most 0.03."], "outcome": "In DFT a rough band between a minimum of the reactants and one of the products showed no saddle above both, so the top is the highest minimum on it.", "top_above_the_reactants_eV": {"rev-vdW-DF2": 0.28, "r²SCAN+rVV10": 0.32, "optB88-vdW": 0.26, "RPBE": 0.27, "range": "0.06 eV, 21% of their mean size (0.06 eV without RPBE)"}, "top_above_the_free_molecule_eV": {"rev-vdW-DF2": -0.44, "r²SCAN+rVV10": -0.51, "optB88-vdW": -0.69, "RPBE": 0.86, "range": "1.55 eV, 248% of their mean size (0.25 eV without RPBE)", "signs": "differ, but only by RPBE's"}, "reaction_energy_eV": {"rev-vdW-DF2": -0.1, "r²SCAN+rVV10": -0.19, "optB88-vdW": -0.12, "RPBE": 0.02, "range": "0.21 eV, 195% of their mean size (0.09 eV without RPBE)", "signs": "too near zero to tell"}, "rates": {"about": "By transition-state theory, at kT/h over the highest in free energy of the top and the two sides, with no tunnelling, diffusion or count of equivalent paths. Where two fragments meet, a constant is per site, and is to be multiplied by both coverages. The adsorbate's atoms vibrate harmonically on a rigid slab, with imaginary modes and those under 50 cm⁻¹ raised to that, which understates the entropy of what is loosely bound.", "°C": [200, 300, 400], "forward": {"rev-vdW-DF2_zero_point_change_to_the_top_eV": -0.01, "rev-vdW-DF2_prefactor_over_the_top_at_300_°C_per_s": "1.5e+13", "log10_rate_constant_per_s": {"rev-vdW-DF2": [10.2, 10.8, 11.2], "r²SCAN+rVV10": [9.7, 10.4, 10.9], "optB88-vdW": [10.4, 11.0, 11.4], "RPBE": [10.2, 10.8, 11.3], "range": [0.7, 0.6, 0.5], "range_without_RPBE": [0.7, 0.6, 0.5]}}, "backward": {"rev-vdW-DF2_zero_point_change_to_the_top_eV": -0.02, "rev-vdW-DF2_prefactor_over_the_top_at_300_°C_per_s": "4.7e+13", "log10_rate_constant_per_s": {"rev-vdW-DF2": [9.7, 10.5, 11.0], "r²SCAN+rVV10": [8.3, 9.3, 10.1], "optB88-vdW": [9.8, 10.5, 11.1], "RPBE": [11.1, 11.6, 12.0], "range": [2.8, 2.3, 1.9], "range_without_RPBE": [1.5, 1.2, 1.0]}}, "from_the_gas": {"about": "Of an ideal gas that is trapped at every collision, and then either leaves or takes this step, on 15 sites a nm².", "collisions_per_site_and_s_at_10_Pa": [4000.0, 3600.0, 3300.0], "log10_chance_per_collision": {"rev-vdW-DF2": [-0.3, -0.7, -1.1], "r²SCAN+rVV10": [-0.1, -0.3, -0.6], "optB88-vdW": [0.0, 0.0, -0.1], "RPBE": [-13.8, -12.0, -10.7], "range": [13.8, 12.0, 10.6], "range_without_RPBE": [0.3, 0.7, 1.0]}}}, "in_rev-vdW-DF2": {"apart": {"CoH(PF3)4*": "no bond to the slab", "Co(PF3)4*": "F to 1 Co (×2)", "H*": "H to 1 Co and 1 Si"}, "along_the_path": {"before": {"eV_against_the_top_on_the_structures_mesh": -0.29, "parting_Co1–H18_Å": 1.66, "bonded": "no bond to the slab"}, "top": {"eV_against_the_top_on_the_structures_mesh": 0.0, "parting_Co1–H18_Å": 2.67, "bonded": "F to 1 Co; H to 1 Co and 1 Si"}, "after": {"eV_against_the_top_on_the_structures_mesh": 0.0, "parting_Co1–H18_Å": 2.67, "bonded": "F to 1 Co; H to 1 Co and 1 Si"}}, "at_the_top": {"bonds_to_the_slab_Å": {"F5–Co(s)": [2.19], "H18–Co(s)": [1.58], "H18–Si(s)": [1.84]}, "own_bonds_Å": {"Co1–P3": 2.04, "F2–P3": 1.6, "P3–F4": 1.59, "P3–F5": 1.67, "Co1–P7": 2.07, "F6–P7": 1.58, "P7–F8": 1.58, "P7–F9": 1.58, "Co1–P11": 2.07, "F10–P11": 1.59, "P11–F12": 1.59, "P11–F13": 1.6, "Co1–P15": 2.06, "F14–P15": 1.61, "P15–F16": 1.59, "P15–F17": 1.59}, "bader_charge_e": -0.95, "bader_charges_e": {"Co1": -0.05, "F2": -0.81, "P3": 2.14, "F4": -0.79, "F5": -0.8, "F6": -0.79, "P7": 2.38, "F8": -0.79, "F9": -0.79, "F10": -0.81, "P11": 2.27, "F12": -0.79, "F13": -0.82, "F14": -0.82, "P15": 2.24, "F16": -0.79, "F17": -0.81}, "work_function_eV": {"clean": 4.79, "with_it": 5.72}, "d_band_centre_of_the_bonded_atoms_when_clean_eV": -1.05, "largest_move_of_a_slab_atom_Å": 0.11, "wavenumbers_cm-1": "12 14 22 34 36 37 41 45 48 53 62 71 77 81 120 166 175 177 204 212 214 215 218 220 319 333 339 340 345 353 357 363 378 389 394 455 486 495 497 498 578 695 706 754 763 765 785 787 792 794 832 835 855 1396", "structure_Å": "Co1 0.00 0.00 3.76; F2 -2.94 0.75 2.65; P3 -1.54 1.23 3.26; F4 -2.19 2.15 4.39; F5 -1.37 2.52 2.21; F6 -0.07 1.42 6.59; P7 -0.19 0.05 5.82; F8 -1.52 -0.46 6.50; F9 0.83 -0.78 6.71; F10 3.10 0.10 2.86; P11 1.87 0.85 3.55; F12 2.66 1.30 4.85; F13 2.04 2.23 2.76; F14 -1.15 -2.72 2.41; P15 -0.13 -2.04 3.46; F16 -0.55 -2.96 4.69; F17 1.13 -2.90 3.02; H18 0.79 -0.43 1.25; Co(s) -1.43 2.37 0.03; Si(s) -0.39 0.27 0.02; Co(s) 1.69 -0.72 -0.02"}}, "notes": ["CoH(PF3)4* is taken as it lands from the gas, with no full bond from its Co to the slab. A form with one may be much lower, and may be the one in which it lands on another face.", "Whatever has over nine atoms other than H is in a wider cell than the rest. Each energy is taken against its own cell's clean slab.", "Another path has a saddle in rev-vdW-DF2, at +0.17 eV from this top.", "In RPBE the reactant lies above the free molecule at this structure, so that method's rates here mean little."], "run_times": ["a search for a fragment's poses with the learned potential PET-MAD (146 atoms): 1,573 s on 16 vCPUs (AMD EPYC).", "a search for a step's saddles with the learned potential PET-MAD (146 atoms): 3,005 s on 16 vCPUs (Intel Xeon).", "rev-vdW-DF2 search for a saddle and its ends in our DFT code, with the learned potential PET-MAD choosing the steps, 2 runs (146 atoms): 482 to 4,180 s each on 16 vCPUs (AMD EPYC).", "rev-vdW-DF2 relaxation of a slab in our DFT code (128 atoms): 64 s on 16 vCPUs (AMD EPYC).", "rev-vdW-DF2 single point on a slab in our DFT code, with a search for lower electronic states, 3 runs (128 to 146 atoms): 39 to 4,319 s each on 16 vCPUs (AMD EPYC, Intel Xeon).", "r²SCAN+rVV10 single point on a slab in our DFT code, with a search for lower electronic states, 2 runs (128 to 146 atoms): 226 to 247 s each on 16 vCPUs (AMD EPYC).", "optB88-vdW single point on a slab in our DFT code, with a search for lower electronic states, 2 runs (128 to 146 atoms): 64 to 83 s each on 16 vCPUs (AMD EPYC).", "RPBE single point on a slab in our DFT code, with a search for lower electronic states, 2 runs (128 to 146 atoms): 42 to 49 s each on 16 vCPUs (AMD EPYC).", "searches for saddles and their ends with a learned potential, and not DFT (146 atoms): 22 s on one shared H100.", "rev-vdW-DF2 force constants of an adsorbate by finite differences in our DFT code, 3 runs (146 atoms): 1,311 to 1,599 s each on 16 vCPUs (AMD EPYC, Intel Xeon)."]}